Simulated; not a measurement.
{"formula": "La2CuS4", "space_group": "P2_1/m", "property": "electric field gradients and quadrupole couplings", "method": {"name": "r²SCAN", "program": "dft", "known_error": "In our tests on 74 crystals, 83 quadrupole couplings of various elements lay typically 10% from the measured ones, and within 25% four times in five, though small ones can be far off."}, "notes": ["The gradients are for atoms at rest. Vzz is the tensor's principal value of largest size. A coupling is the size of eQVzz/h, for the isotope's tabulated quadrupole moment Q (Stone, IAEA, INDC(NDS)-0833, 2021). A site's number counts its element's sites in the structure's order."], "caution": "Some of these results are doubtful; see the notes after them.", "structure": {"cell": {"a": 6.815, "b": 5.774, "c": 8.221, "beta": 107.47}, "sites": [["La", "2e", 0.2253, 0.25, 0.4301], ["La", "2e", 0.2456, 0.25, 0.9374], ["Cu", "2e", 0.7447, 0.25, 0.8097], ["S", "2e", 0.9191, 0.25, 0.095], ["S", "2e", 0.929, 0.25, 0.617], ["S", "4f", 0.4898, 0.5119, 0.7408]], "relaxed_in": "r²SCAN", "starting_structure": "a calculated one from the Alexandria database"}, "values": {"sites": {"La1": {"Vzz_1e21_V_per_m2": -3.1, "asymmetry": 0.63, "isotope": "139La", "quadrupole_coupling_size_MHz": 15.5, "highest_NQR_line_MHz": 3.17}, "La2": {"Vzz_1e21_V_per_m2": -4.28, "asymmetry": 0.78, "isotope": "139La", "quadrupole_coupling_size_MHz": 21.3, "highest_NQR_line_MHz": 4.28}, "Cu": {"Vzz_1e21_V_per_m2": 4.48, "asymmetry": 0.88, "Vzz_axis": "along b", "isotope": "63Cu", "quadrupole_coupling_size_MHz": 23.9, "highest_NQR_line_MHz": 13.4}, "S1": {"Vzz_1e21_V_per_m2": 3.98, "asymmetry": 0.44, "isotope": "33S", "quadrupole_coupling_size_MHz": 6.68, "highest_NQR_line_MHz": 3.44}, "S2": {"Vzz_1e21_V_per_m2": 3.77, "asymmetry": 0.85, "isotope": "33S", "quadrupole_coupling_size_MHz": 6.33, "highest_NQR_line_MHz": 3.53}, "S3": {"Vzz_1e21_V_per_m2": 10.7, "asymmetry": 0.25, "isotope": "33S", "quadrupole_coupling_size_MHz": 18.0, "highest_NQR_line_MHz": 9.09}}}, "ground_state": {"method": "r²SCAN", "program": "dft", "energy_above_hull_meV_per_atom": 19, "magnetic_order": "none"}, "notes_on_the_results": {"notes": ["By Löwdin's projections, Cu's d orbitals hold 9.69 electrons, and dxy + dx²−y² − (dxz + dyz)/2 − dz² is +0.02, with z along the axis of Vzz. These counts move charge from anions to cations, so they compare only between sites with like neighbours, and to about 0.03 electron. A positive imbalance makes Vzz more positive, but uneven p orbitals, which aren't counted, often outweigh it.", "At La1, La2, S1, S2 and S3, a coarser mesh of k-points may change the gradient by up to a quarter, or by 0.04 × 10²¹ V/m² where it is small.", "Where the asymmetry is near 1, Vzz's sign and axis say little.", "The remaining notes are on the crystal's structure and ground state.", "Another structure of this formula, a measured one (COD 1535215) in space group P2_1/c, lies 18 meV per atom below the crystal."]}, "run_times": {"this_property": ["r²SCAN single point with electric field gradients, 2 runs (14 atoms): 17 s (280 k-points) and 21 s (616 k-points) on 16 vCPUs (AMD EPYC).", "r²SCAN single point (14 atoms, 280 k-points): 11 s on 16 vCPUs (AMD EPYC).", "Together these used 13 vCPU-minutes."]}}